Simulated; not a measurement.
{"formula": "MgCo3O6", "space_group": "C2", "property": "orbital make-up of the electronic states", "method": {"name": "r²SCAN+U (U = 2.3 eV on Co), with Löwdin's projections of the states", "program": "our DFT code", "known_error": "In our tests on eleven compounds of Cr to Ni, VASP's U, which acts on other orbitals than our DFT code's, gave the d states 1 to 9 points more of the valence edge, in one made the lowest empty state another band's, and moved the d states' centre up by up to 0.4 eV and the anion's p down by up to 0.6 in the five where those were compared, while another choice of orbitals often changes a share by 10 to 60% of itself."}, "notes": ["Our DFT code projects the states on free atoms' orbitals, made orthogonal by Löwdin's method, and our own script averages over energy, so counts and shares are approximate.", "A shell's centre is the mean energy of the middle 80% of its filled states, over all its element's atoms, and its marks are the means around their 10% and 90% points. Its count includes its share of the bonds, so a formally empty shell has one too.", "What a shell has below the lowest energy that is counted, as in the 2s bands of N, O and F, is left out, so its count can be short.", "Energies are from the valence-band top, and states are counted down to −12 eV. A shell may have gaps between its marks, so its centre is a mean and needn't be a level. Weight in a distant band can pull a mark far out, and the centre too.", "The U lowers the filled states of the shell that it acts on and raises the empty ones, so these figures depend on its size.", "The shares of the highest filled and the lowest empty state are means over any states that are degenerate with them. Those within 0.3 eV can differ, since a flatter band nearby can outweigh that state.", "The rest of the states lies in shells that aren't named, such as most elements' outer s, or in no orbital, as between the atoms. Most metals' empty p shells aren't projected on, so their neighbours' counts and shares take in part of that weight.", "The remaining notes are on the crystal's structure and ground state.", "The crystal's structure is within 0.1 Å of space group C2/m.", "In our tests on oxides, the gap in r²SCAN with a U missed measured ones by 0.5 eV on average, and was about as often too wide as too narrow.", "r²SCAN+U can choose the wrong magnetic order, or give one to a crystal that really has none.", "With a U, an order of the d orbitals can distort a crystal far more than it really does."], "caution": "The crystal's structure or ground state is in some doubt; see the notes after the results.", "values": {"filled_shells": {"Co 3d": {"electrons_per_atom": 7.1, "centre_eV": -2.49, "lower_mark_eV": -5.7, "upper_mark_eV": -0.4}, "O 2p": {"electrons_per_atom": 5.0, "centre_eV": -3.26, "lower_mark_eV": -5.8, "upper_mark_eV": -0.7}}, "shares_within_0.3_eV_of_the_valence_band_top_percent": {"Co 3d": 57, "O 2p": 42, "the rest": 1}, "shares_within_0.3_eV_of_the_conduction_band_bottom_percent": {"Co 3d": 76, "O 2p": 22, "the rest": 2}, "shares_of_the_highest_filled_state_percent": {"O 2p": 56, "Co 3d": 44, "the rest": 1}, "shares_of_the_lowest_empty_state_percent": {"Co 3d": 86, "O 2p": 12, "the rest": 2}}, "structure": {"cell": {"a": 4.841, "b": 8.362, "c": 5.109, "beta": 108.83}, "sites": [["Mg", "2a", 0, 0, 0], ["Co", "2b", 0, 0.1721, 0.5], ["Co", "2b", 0, 0.5031, 0.5], ["Co", "2b", 0, 0.8347, 0.5], ["O", "4c", 0.225, 0.0052, 0.7052], ["O", "4c", 0.2397, 0.3395, 0.7062], ["O", "4c", 0.2459, 0.6656, 0.7066]], "relaxed_in": "r²SCAN+U (U = 2.3 eV on Co)", "starting_structure": "a calculated one, made by putting other elements into a structure from the Materials Project or the Crystallography Open Database and relaxing it with the learned potential PET-OMat"}, "ground_state": {"method": "r²SCAN+U", "program": "our DFT code", "energy_above_hull_meV_per_atom": 69, "magnetic_order": "antiferromagnetic"}, "notes_on_the_results": {"notes": ["The remaining notes are on the crystal's structure and ground state.", "The crystal's relaxation began in space group C2/m with 10 atoms in the primitive cell, and didn't keep that symmetry.", "The electrons with a U may settle in several states, and this is the lowest that a search found in this cell."]}, "run_times": {"this_property": ["Our DFT code, r²SCAN+U single point with density of states (20 atoms, 96 k-points, 972-point k-mesh for the density of states, spin-polarised): 1.8 min on 16 vCPUs (AMD EPYC)."]}}